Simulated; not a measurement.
{"formula": "ScGaGe", "space_group": "Cmcm", "property": "plasma frequency and Fermi velocity", "method": {"name": "r²SCAN", "program": "The DFT code and BoltzTraP2 26.3.1", "known_error": "In our tests on 28 metals, its plasma frequencies missed the measured ones by 13% in the median and were mostly too high, most of all in the magnets Fe and FeSn, at 1.7 and 2.6 times the measured."}, "notes": ["BoltzTraP2 interpolated the bands from 308 irreducible k-points. The sums over the Fermi surface are at 300 K, without spin–orbit coupling. The plasma frequency is Drude's, unscreened. All electrons are taken to have one mean free path λ, which isn't calculated. Correlations that make electrons heavier are left out."], "caution": "The crystal's structure or ground state is in some doubt; see the notes after the results.", "values": {"plasma_frequency_eV": 5.25, "rms_fermi_velocity_1e5_m_per_s": 6.06, "resistivity_times_mean_free_path_1e-16_ohm_m2": 12.4, "lowest_plasma_frequency_eV": 4.23, "highest_plasma_frequency_eV": 6.78, "resistivity_times_mean_free_path_along_best_axis_1e-16_ohm_m2": 7.81, "resistivity_times_mean_free_path_along_worst_axis_1e-16_ohm_m2": 17.9}, "structure": {"cell": {"a": 3.96, "b": 14.472, "c": 3.807}, "sites": [["Sc", "4c", 0, 0.0923, 0.25], ["Ga", "4c", 0, 0.7435, 0.25], ["Ge", "4c", 0, 0.4337, 0.25]], "relaxed_in": "r²SCAN", "starting_structure": "a calculated one from the Alexandria database"}, "ground_state": {"method": "r²SCAN", "program": "dft", "energy_above_hull_meV_per_atom": 68, "magnetic_order": "none"}, "notes_on_the_results": {"notes": ["The plasma frequency is 6.78 eV along c, 4.35 along a and 4.23 along b, with a root mean square of 5.25. On their own k-mesh, these sums have 0.52 states per eV and atom at the Fermi level.", "The resistivity times λ is 7.81 × 10⁻¹⁶ Ω m² along c, 17.0 along a and 17.9 along b, with a harmonic mean of 12.4.", "The remaining notes are on the crystal's structure and ground state.", "Another structure of this formula, one built by analogy with a form of ScAlGe, in space group Cmcm too but with its atoms arranged differently, lies 7 meV per atom below the crystal."]}, "run_times": {"this_property": ["r²SCAN single point with band energies (6 atoms, 400 k-points, bands at 132 k-points): 13 s on 4 vCPUs (Intel Xeon).", "r²SCAN single point with band energies, 2 runs (6 atoms, 400 k-points): 5 s (bands at 308 k-points) and 5 s (bands at 320 k-points) on 16 vCPUs (AMD EPYC).", "BoltzTraP2, band interpolation and Boltzmann transport, 2 runs (6 atoms): 7 s (4 bands, 132 irreducible k-points) and 10 s (5 bands, 308 irreducible k-points) on 4 vCPUs (Intel Xeon).", "Together these used 4.7 vCPU-minutes."]}}